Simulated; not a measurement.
{"formula": "HfNbSe4", "space_group": "P2/m", "property": "Bader charges", "method": {"name": "r²SCAN+rVV10, with Bader's analysis of the density", "program": "our DFT code", "known_error": "In our tests on over 100 crystals, our DFT code's and VASP's mean charges of an element differed by 0.01 e in the median, and by about 0.3 e at most, in perchlorates, where our DFT code's match a calculation with all the electrons."}, "notes": ["Sites are numbered by element in the order of the structure's list, and are given only where an element's atoms differ by 0.05 e or more.", "A Bader charge is not an oxidation state: in a salt it's usually smaller, and in an alloy it also counts how the atoms share the space.", "Our own script averages the atoms' charges, and gives any maximum of the density on a bond between two like atoms of a non-metal or metalloid to those atoms.", "Electrons between the atoms, as in an electride, count as an atom's unless the density has a maximum there.", "The values leave out spin–orbit coupling."], "values": {"mean_charges_e": {"Hf": 2.0, "Nb": 1.68, "Se": -0.92}, "charges_of_unlike_sites_e": {"Se1": -0.88, "Se2": -0.95}, "mean_basin_volumes_Å3": {"Hf": 12.9, "Nb": 13.6, "Se": 29.6}}, "structure": {"cell": {"a": 6.281, "b": 3.606, "c": 6.705, "beta": 107.61}, "sites": [["Hf", "1a", 0, 0, 0], ["Nb", "1e", 0.5, 0.5, 0], ["Se", "2m", 0.2561, 0, 0.7494], ["Se", "2n", 0.254, 0.5, 0.2524]], "relaxed_in": "r²SCAN+rVV10", "starting_structure": "a calculated one from the Alexandria database"}, "ground_state": {"method": "r²SCAN+rVV10", "program": "our DFT code", "energy_above_hull_meV_per_atom": 72, "magnetic_order": "none"}, "run_times": {"this_property": ["Our DFT code, r²SCAN+rVV10 single point with Bader charges (6 atoms, 640 k-points): 8 s on 16 vCPUs (AMD EPYC)."]}}